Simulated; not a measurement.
{"formula": "FrGdW2O8", "space_group": "C2/c", "property": "electric field gradients and quadrupole couplings", "method": {"name": "r²SCAN+U (U = 3 eV on W)", "program": "dft", "known_error": "In our tests on 74 crystals, none a known magnet or with a U, 83 quadrupole couplings lay typically 10% from the measured ones, but small ones can be far off, and in four salts with nearly degenerate d orbitals Fe's Mössbauer splittings were mostly 1.6 to 3 times too large."}, "notes": ["The gradients are for atoms at rest. Vzz is the tensor's principal value of largest size. A coupling is the size of eQVzz/h, for the isotope's tabulated quadrupole moment Q (Stone, IAEA, INDC(NDS)-0833, 2021). A site's number counts its element's sites in the structure's order.", "Spin–orbit coupling is left out, which can move the gradients at and beside Gd and W. In our tests it moved some heavy elements' by next to nothing, and Bi's in Bi₂Se₃ by over half.", "The gradient at Gd is less sure than the known error says: in our tests on three metals, Gd's was 0.4 to 1.6 times the measured one.", "We haven't compared a gradient at Fr and W with measurement, so the known error doesn't cover it.", "The gradients are those of the magnetic state, whose order, uneven filling of the orbitals or slight distortion can give a site a gradient or an asymmetry that the structure's symmetry forbids. Where it makes a site's atoms differ, the largest is given. An NQR line leaves out the hyperfine field of that order, which would split it.", "The remaining notes are on the crystal's structure and ground state.", "Nearly all the compounds of Fr from which the hull is built are copies of like elements' compounds, so a missing competing phase is likelier than usual.", "In our tests on oxides, the gap in r²SCAN with a U missed measured ones by 0.5 eV on average, and was about as often too wide as too narrow.", "With spin–orbit coupling a gap in r²SCAN+U is usually too narrow, so it needn't be nearer the real one than the gap without.", "r²SCAN+U can choose the wrong magnetic order, or give one to a crystal that really has none."], "caution": "Some of these results are doubtful; see the notes after them.", "structure": {"cell": {"a": 10.837, "b": 10.749, "c": 7.643, "beta": 130.15}, "sites": [["Fr", "4e", 0, 0.196, 0.25], ["Gd", "4e", 0, 0.7737, 0.25], ["W", "8f", 0.1911, 0.4962, 0.7245], ["O", "8f", 0.022, 0.3943, 0.9682], ["O", "8f", 0.1382, 0.0789, 0.7066], ["O", "8f", 0.1832, 0.4357, 0.4293], ["O", "8f", 0.2261, 0.1548, 0.1334]], "relaxed_in": "r²SCAN+U (U = 3 eV on W)", "starting_structure": "a guess, made by putting other elements into another crystal's structure, with its cell estimated from like compounds, by learned potentials and a fit to DFT's volumes"}, "values": {"sites": {"Fr": {"Vzz_1e21_V_per_m2": 11.0, "asymmetry": 0.43}, "Gd": {"Vzz_1e21_V_per_m2": 11.2, "asymmetry": 0.85, "isotope": "155Gd", "quadrupole_coupling_size_MHz": 345, "highest_NQR_line_MHz": 192}, "W": {"Vzz_1e21_V_per_m2": 29.4, "asymmetry": 0.69}, "O1": {"Vzz_1e21_V_per_m2": -3.02, "asymmetry": 0.39, "Vzz_axis": "at 89° to its shortest bond (to W)", "isotope": "17O", "quadrupole_coupling_size_MHz": 1.87, "highest_NQR_line_MHz": 0.545}, "O2": {"Vzz_1e21_V_per_m2": -2.15, "asymmetry": 0.55, "Vzz_axis": "at 72° to its shortest bond (to W)", "isotope": "17O", "quadrupole_coupling_size_MHz": 1.33, "highest_NQR_line_MHz": 0.38}, "O3": {"Vzz_1e21_V_per_m2": 3.44, "asymmetry": 0.35, "Vzz_axis": "along c", "isotope": "17O", "quadrupole_coupling_size_MHz": 2.13, "highest_NQR_line_MHz": 0.624}, "O4": {"Vzz_1e21_V_per_m2": -2.61, "asymmetry": 0.93, "Vzz_axis": "at 58° to its shortest bond (to W)", "isotope": "17O", "quadrupole_coupling_size_MHz": 1.62, "highest_NQR_line_MHz": 0.432}}}, "ground_state": {"method": "r²SCAN+U", "program": "dft", "energy_above_hull_meV_per_atom": 9, "magnetic_order": "antiferromagnetic", "kind_of_order_is_decided_in_this_method": false}, "notes_on_the_results": {"notes": ["By Löwdin's projections, O1's p orbital along the axis of Vzz holds 1.73 electrons, and the two across it 1.64 each on average; O3's p orbital along the axis of Vzz holds 1.58 electrons, and the two across it 1.66 each on average; O4's p orbital along the axis of Vzz holds 1.69 electrons, and the two across it 1.62 each on average. These counts move charge from anions to cations, so they compare only between sites with like neighbours, and to about 0.03 electron. In our tests an imbalance of under 0.2 electron followed the gradient poorly.", "Where the asymmetry is near 1, Vzz's sign and axis say little.", "The remaining notes are on the crystal's structure and ground state.", "The magnetic order is undecided, since the lowest states are too close to rank with confidence."]}, "run_times": {"this_property": ["r²SCAN+U single point with electric field gradients (24 atoms, 5×5×5 k-mesh, spin-polarised): 97 s on 16 vCPUs (Intel Xeon).", "r²SCAN+U single point (24 atoms, 5×5×5 k-mesh, spin-polarised): 2.5 min on 16 vCPUs (Intel Xeon).", "Together these used 66 vCPU-minutes."]}}